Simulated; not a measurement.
{"property": "hyperfine couplings of a paramagnetic defect, as ESR and ENDOR would see them", "host": "monoclinic HfO₂", "formula": "HfO2", "defect": "Al on a site of Hf next to N on a site of O", "symbol": "Al_Hf–N_O", "charge": 3, "spin_S": "1/2", "lies_on": "site 2 of O's 2 kinds (3 Hf at a mean 2.08 Å in the crystal)", "method": "Every coupling is calculated by DFT, and not measured, in the plane-wave PAW program VASP 6.6.1 (a patched build), with the tensors as in Szász, Hornos, Marsman and Gali (Phys. Rev. B 88, 075202). Each is under its method's name: the screened hybrid HSE06; DD-PBE0, an unscreened hybrid with a share of 1/ε∞ = 0.22 of exact exchange (with ε∞ from r²SCAN in our DFT code); the meta-GGA r²SCAN; or the GGA PBEsol. With less exact exchange a trapped carrier tends to spread further. The cell has 144 sites, on r²SCAN's lattice from our DFT code, with the Γ point alone, a cutoff of 400 eV and the PAW files Al_GW, Hf_sv, N and O. The starting structure and the spin came from an earlier search over sites, shapes and spins, in r²SCAN and HSE06 in our DFT code. HSE06 relaxed it at that spin, aiming at forces under 0.05 eV/Å. Each method was then made self-consistent at that one structure and spin, from HSE06's orbitals. The contact term includes VASP's perturbative term for the core's polarisation at N and O, which VASP finds with a GGA's potential in every method. It leaves out the frozen core's polarisation at Al and Hf. No quadrupole coupling is given for Hf, as the field gradient there depends too much on the PAW file or on spin–orbit coupling. The calculation is scalar-relativistic, with no spin–orbit coupling, and so has no g shift and no orbital term. It has no vibrations either. Nuclear spins, moments and abundances are from EasySpin's table, after Stone (IAEA INDC(NDS)-0658 and 0650).", "lab_check": "For nuclei other than transition-metal guests' own, the method passed its check against 73 measured couplings of 45 centres: HSE06's median error in a coupling's size was 7%, with 65 within 30%. DD-PBE0's was 7%, r²SCAN's 10% and PBEsol's 19%. HSE06's median error in 16 measured quadrupole couplings' sizes was 8%, and 58 of 71 centres had the point group of their source's model. Signs weren't checked, and many of the measured values were read from abstracts or from others' tables. Another 8 measured centres have no finished calculation.", "known_error": "In tests in HSE06 on a few centres, the largest coupling of the atom with the most spin changed by up to 7% in a cell twice as large (5 centres, in SiC, AlN, Si₃N₄ and HfO₂), by up to 3% with a higher cutoff and finer grids (9 centres), and by under 1% when relaxed further (10). In the first two of those tests, weaker couplings changed by up to 11% and 6%. All of those were at the Γ point. For five more centres in smaller cells of InGaZnO₄, In₂O₃ and ZnO, three of them at a mean-value point, the higher cutoff and finer grids changed none by over 4%. In narrower gaps the spin reaches further, and the errors are larger: for Se⁺ in Si, in PBEsol, 512 sites on a mesh changed the nearest Si's coupling by about 20%, and a weaker one by over a factor of two. Each PAW file was tested on a few small radicals or free ions, against all-electron X2C in PySCF in the same functional, with the coupling's operator by our own code. Each isotope below has VASP's error in a for the worst test with s-like spin, and for the worst with pure p or d spin, whose a comes from polarisation alone, where there was such a test. Those errors are percentages of the all-electron HSE06 value, and a positive one lies on the side away from zero. With p or d spin, much of r²SCAN's and PBEsol's difference from HSE06 in a is this error in the core's treatment, so b and the atoms' spins compare the functionals more fairly. The field gradients weren't tested in that way. Quadrupole couplings of B, Zn, Ga, Ge and In may be somewhat off. Searching 61 defects again, with three times the random moves, found a lower state at 7 of their 183 stable charges (4%).", "definitions": "Couplings are for H = S·A·I, with the state's whole spin S, and include the sign of the isotope's magnetic moment. The isotropic part a is the contact term. The axial part b is half of the dipolar principal value of largest size, so an axial tensor has a + 2b along its axis and a − b across it. At g = 2, 28.0 MHz splits a line by 1 mT. Vzz is the electric field gradient's principal value of largest size, and η is |Vxx − Vyy|/|Vzz|. In the methods other than HSE06, b and Vzz are from the principal values whose axes lie nearest to HSE06's. An atom's spin is the net spin, in electrons, of all the space that is nearer to it than to any other atom, so a vacancy's is shared among its neighbours. The parts by angular momentum are those within its PAW sphere, which misses much of a diffuse orbital and can take in some of a neighbour's. Places are in Å from the defect's middle. They and the axes are in the Cartesian frame of the primitive cell below. A small v is a vacancy.", "notes": ["The quadrupole coupling of Al may be somewhat too small, through its PAW file."], "structure_in_HSE06": {"in_words": "One Al lies 0.93 Å from a 7-fold site of Hf, with 4 O at 1.81 to 1.89 Å and 1 N at 1.92 Å. One N lies between the sites, with 2 O at 1.30 to 1.35 Å, 1 Al at 1.92 Å and 1 Hf at 2.84 Å. A 3-fold site of O is empty, 2.80 Å from the Al and 1.82 Å from the N. Those two atoms are 1.92 Å apart.", "atoms_as_element_x_y_z_spin": ["Al -1.46 0.07 -0.27 0.01", "N 0.29 0.76 0.13 0.57", "O 0.75 1.64 -0.71 0.24", "O 0.44 1.11 1.43 0.11", "O -1.33 -1.22 -1.53 0.00", "O -2.15 1.35 0.87 0.01", "O -1.66 -1.25 1.04 0.00", "O -1.71 1.26 -1.71 0.00", "O 3.18 -1.29 0.94 0.01", "Hf 2.46 -2.52 -0.69 0.00", "Hf 2.04 -0.14 2.17 0.01", "O -3.84 -0.74 0.06 0.00", "O 1.53 -1.55 -2.28 0.00", "O 0.72 -1.57 2.66 0.00", "O 0.61 -3.33 -0.77 0.00", "Hf -2.84 -2.44 -0.60 0.00", "O 3.02 1.38 0.84 0.00", "Hf -3.24 -0.19 2.09 0.00"]}, "spin_on_all_atoms_by_element": {"HSE06": {"Al": 0.01, "Hf": 0.03, "N": 0.57, "O": 0.39}, "DD-PBE0": {"Al": 0.01, "Hf": 0.03, "N": 0.56, "O": 0.39}, "r²SCAN": {"Al": 0.01, "Hf": 0.04, "N": 0.55, "O": 0.4}, "PBEsol": {"Al": 0.01, "Hf": 0.05, "N": 0.51, "O": 0.43}}, "isotopes": {"¹⁴N": {"I": "1", "γ/2π_MHz/T": 3.078, "Q_barn": 0.02044, "natural_abundance_percent": 99.632, "tests_on_radicals": {"with s-like spin": {"all_electron_a_in_HSE06_MHz": 127, "VASP's_error_percent": {"HSE06": 2, "r²SCAN": 13, "PBEsol": 5}}, "with pure p spin": {"all_electron_a_in_HSE06_MHz": 26.2, "VASP's_error_percent": {"HSE06": 6, "r²SCAN": 67, "PBEsol": 22}}, "VASP's_error_in_b_in_HSE06_percent": 3}}, "²⁷Al": {"I": "5/2", "γ/2π_MHz/T": 11.103, "Q_barn": 0.1466, "natural_abundance_percent": 100.0, "tests_on_radicals": {"with s-like spin": {"all_electron_a_in_HSE06_MHz": 640, "VASP's_error_percent": {"HSE06": -1, "r²SCAN": -5, "PBEsol": 0}}, "with pure p spin": {"all_electron_a_in_HSE06_MHz": -118, "VASP's_error_percent": {"HSE06": 4, "r²SCAN": 11, "PBEsol": -4}}, "VASP's_error_in_b_in_HSE06_percent": 0}}, "¹⁷O": {"I": "5/2", "γ/2π_MHz/T": -5.774, "Q_barn": -0.0256, "natural_abundance_percent": 0.038, "tests_on_radicals": {"with s-like spin": {"all_electron_a_in_HSE06_MHz": -275, "VASP's_error_percent": {"HSE06": 3, "r²SCAN": 15, "PBEsol": 6}}, "with pure p spin": {"all_electron_a_in_HSE06_MHz": -58.8, "VASP's_error_percent": {"HSE06": 5, "r²SCAN": 69, "PBEsol": 19}}, "VASP's_error_in_b_in_HSE06_percent": 2}}, "¹⁷⁷Hf": {"I": "7/2", "γ/2π_MHz/T": 1.728, "Q_barn": 3.37, "natural_abundance_percent": 18.6, "tests_on_radicals": {"with pure d spin": "none", "with s-like spin": {"all_electron_a_in_HSE06_MHz": 511, "VASP's_error_percent": {"HSE06": 10, "r²SCAN": 10, "PBEsol": 12}}, "VASP's_error_in_b_in_HSE06_percent": -7}}}, "about_the_shells": "No symmetry was imposed on the runs. The approximate point group has those of the crystal's operations that keep the nearby atoms within 0.07 Å (0.2 Å in a flexible network, if its bonds match), and the main spins and their couplings within 15%, in HSE06 or on a mesh if one was run. Spins and tensors are averaged over it, since the supercell and its k-point often have less symmetry than the defect. Where they split like nuclei by more than that, the group found is too low. A shell is the nuclei of one element that lie about as far from the defect's middle and whose principal values match within about 5% of the largest, by symmetry or by chance. Its values are their mean, and its place, neighbours and axis are those of one of them. Only the defect's own atoms, those with the most spin and the most strongly coupled are given, and none that lies nearly as close to the defect's image in the next cell. The values are for one frozen structure, whose spin can be gathered on fewer atoms than ESR finds. A real centre that hops or tunnels between like distortions shows their average, and one on another of the host's sites may differ.", "approximate_point_group": "C1", "shells": [{"nucleus": "¹⁴N", "count": 1, "role": "the defect's own and the one with the most spin in HSE06", "place_Å": "0.29 0.76 0.13", "neighbours": "2 O at 1.30 to 1.35 Å, 1 Al at 1.92 Å and 1 Hf at 2.84 Å", "spin_on_each_atom": {"HSE06": 0.57, "DD-PBE0": 0.564, "r²SCAN": 0.554, "PBEsol": 0.507}, "spin_in_its_sphere_in_HSE06": {"s": 0.021, "p": 0.403}, "isotropic_a_MHz": {"HSE06": 41.3, "DD-PBE0": 39.1, "r²SCAN": 52.4, "PBEsol": 24.2}, "core's_part_of_a_in_HSE06_MHz": -33.7, "axial_b_MHz": {"HSE06": 34.5, "DD-PBE0": 34.2, "r²SCAN": 34.3, "PBEsol": 29.8}, "principal_values_in_HSE06_MHz": [110, 7.38, 6.21], "axis_of_b_in_HSE06": "0.82 -0.57 -0.02", "quadrupole_coupling_eQVzz/h_MHz": {"HSE06": 4.79, "DD-PBE0": 4.79, "r²SCAN": 4.84, "PBEsol": 4.71}, "η_in_HSE06": 0.42}, {"nucleus": "²⁷Al", "count": 1, "role": "the defect's own", "place_Å": "-1.46 0.07 -0.26", "from_the_nearest_atom_with_the_most_spin_Å": 1.92, "neighbours": "4 O at 1.81 to 1.89 Å and 1 N at 1.92 Å", "spin_on_each_atom": {"HSE06": 0.011, "DD-PBE0": 0.011, "r²SCAN": 0.01, "PBEsol": 0.013}, "spin_in_its_sphere_in_HSE06": {"s": 0.002, "p": 0.005, "d": 0.004}, "isotropic_a_MHz": {"HSE06": 16.9, "DD-PBE0": 17.6, "r²SCAN": 14.8, "PBEsol": 21.8}, "axial_b_MHz": {"HSE06": 4.0, "DD-PBE0": 4.01, "r²SCAN": 3.74, "PBEsol": 3.9}, "principal_values_in_HSE06_MHz": [24.9, 13.2, 12.6], "axis_of_b_in_HSE06": "0.81 0.56 0.20", "quadrupole_coupling_eQVzz/h_MHz": {"HSE06": 11.4, "DD-PBE0": 11.4, "r²SCAN": 10.9, "PBEsol": 10.9}, "η_in_HSE06": 0.63}, {"nucleus": "¹⁷O", "count": 1, "place_Å": "0.75 1.64 -0.71", "from_the_nearest_atom_with_the_most_spin_Å": 1.3, "neighbours": "1 N at 1.30 Å and 2 Hf at 2.16 to 2.38 Å", "spin_on_each_atom": {"HSE06": 0.235, "DD-PBE0": 0.236, "r²SCAN": 0.232, "PBEsol": 0.238}, "spin_in_its_sphere_in_HSE06": {"s": 0.004, "p": 0.185}, "isotropic_a_MHz": {"HSE06": -25.0, "DD-PBE0": -23.1, "r²SCAN": -35.2, "PBEsol": -10.7}, "core's_part_of_a_in_HSE06_MHz": 33.6, "axial_b_MHz": {"HSE06": -42.4, "DD-PBE0": -42.3, "r²SCAN": -41.5, "PBEsol": -40.2}, "principal_values_in_HSE06_MHz": [-110, 18.4, 16.3], "axis_of_b_in_HSE06": "0.78 -0.61 -0.10", "quadrupole_coupling_eQVzz/h_MHz": {"HSE06": -11.6, "DD-PBE0": -11.6, "r²SCAN": -11.5, "PBEsol": -10.8}, "η_in_HSE06": 0.48}, {"nucleus": "¹⁷O", "count": 1, "place_Å": "0.44 1.11 1.43", "from_the_nearest_atom_with_the_most_spin_Å": 1.35, "neighbours": "1 N at 1.35 Å and 2 Hf at 2.16 to 2.29 Å", "spin_on_each_atom": {"HSE06": 0.108, "DD-PBE0": 0.109, "r²SCAN": 0.113, "PBEsol": 0.12}, "spin_in_its_sphere_in_HSE06": {"s": 0.002, "p": 0.077}, "isotropic_a_MHz": {"HSE06": -11.1, "DD-PBE0": -10.5, "r²SCAN": -18.7, "PBEsol": -6.31}, "core's_part_of_a_in_HSE06_MHz": 14.3, "axial_b_MHz": {"HSE06": -20.6, "DD-PBE0": -20.6, "r²SCAN": -21.0, "PBEsol": -20.5}, "principal_values_in_HSE06_MHz": [-52.2, 10.6, 8.27], "axis_of_b_in_HSE06": "0.81 -0.56 -0.19", "quadrupole_coupling_eQVzz/h_MHz": {"HSE06": -12.8, "DD-PBE0": -12.7, "r²SCAN": -12.6, "PBEsol": -11.8}, "η_in_HSE06": 0.57}, {"nucleus": "¹⁷⁷Hf", "count": 1, "place_Å": "-1.05 2.47 2.50", "from_the_nearest_atom_with_the_most_spin_Å": 3.21, "neighbours": "7 O at 2.05 to 2.29 Å", "spin_on_each_atom": {"HSE06": 0.011, "DD-PBE0": 0.011, "r²SCAN": 0.012, "PBEsol": 0.014}, "spin_in_its_sphere_in_HSE06": {"s": 0.001, "p": 0.002, "d": 0.007}, "isotropic_a_MHz": {"HSE06": 27.4, "DD-PBE0": 27.8, "r²SCAN": 29.4, "PBEsol": 32.2}, "axial_b_MHz": {"HSE06": 2.94, "DD-PBE0": 3.0, "r²SCAN": 3.04, "PBEsol": 3.48}, "principal_values_in_HSE06_MHz": [33.3, 24.6, 24.3], "axis_of_b_in_HSE06": "0.62 -0.60 -0.51"}, {"nucleus": "¹⁷⁷Hf", "count": 1, "place_Å": "-0.16 2.40 -2.76", "from_the_nearest_atom_with_the_most_spin_Å": 3.36, "neighbours": "7 O at 2.02 to 2.38 Å", "spin_on_each_atom": {"HSE06": 0.004, "DD-PBE0": 0.004, "r²SCAN": 0.005, "PBEsol": 0.006}, "spin_in_its_sphere_in_HSE06": {"d": 0.003}, "isotropic_a_MHz": {"HSE06": 6.62, "DD-PBE0": 6.76, "r²SCAN": 6.55, "PBEsol": 8.16}, "axial_b_MHz": {"HSE06": 0.84, "DD-PBE0": 0.86, "r²SCAN": 0.83, "PBEsol": 1.01}, "principal_values_in_HSE06_MHz": [8.29, 5.82, 5.74], "axis_of_b_in_HSE06": "0.40 -0.22 0.89"}, {"nucleus": "¹⁷O", "count": 1, "place_Å": "-2.15 1.35 0.87", "from_the_nearest_atom_with_the_most_spin_Å": 2.61, "neighbours": "1 Al at 1.85 Å and 3 Hf at 2.19 to 2.26 Å", "spin_on_each_atom": {"HSE06": 0.012, "DD-PBE0": 0.012, "r²SCAN": 0.013, "PBEsol": 0.014}, "spin_in_its_sphere_in_HSE06": {"p": 0.009}, "isotropic_a_MHz": {"HSE06": -2.27, "DD-PBE0": -2.2, "r²SCAN": -2.85, "PBEsol": -1.62}, "core's_part_of_a_in_HSE06_MHz": 1.51, "axial_b_MHz": {"HSE06": -2.23, "DD-PBE0": -2.24, "r²SCAN": -2.48, "PBEsol": -2.39}, "principal_values_in_HSE06_MHz": [-6.74, -0.08, 0.0], "axis_of_b_in_HSE06": "0.84 -0.25 -0.48", "quadrupole_coupling_eQVzz/h_MHz": {"HSE06": 1.18, "DD-PBE0": 1.16, "r²SCAN": 1.02, "PBEsol": 1.01}, "η_in_HSE06": 0.61}, {"nucleus": "¹⁷⁷Hf", "count": 1, "place_Å": "2.04 -0.14 2.17", "from_the_nearest_atom_with_the_most_spin_Å": 2.84, "neighbours": "6 O at 2.00 to 2.24 Å and 1 N at 2.84 Å", "spin_on_each_atom": {"HSE06": 0.011, "DD-PBE0": 0.012, "r²SCAN": 0.013, "PBEsol": 0.019}, "spin_in_its_sphere_in_HSE06": {"d": 0.009}, "isotropic_a_MHz": {"HSE06": -2.44, "DD-PBE0": -2.04, "r²SCAN": -1.52, "PBEsol": 0.79}, "axial_b_MHz": {"HSE06": 1.76, "DD-PBE0": 1.79, "r²SCAN": 1.75, "PBEsol": 1.96}, "principal_values_in_HSE06_MHz": [-4.9, -3.51, 1.09], "axis_of_b_in_HSE06": "-0.47 0.80 0.38"}], "agreement_between_methods": {"about": "Each is against HSE06. The overlap is 1 − Σ|s − s′|/Σ(|s| + |s′|) over all atoms, and is 1 where their spins are the same. The counts and the mean are over the shells above that have a principal value of 5 MHz or more in HSE06, and the mean is of the changes' sizes, in the principal value whose axis lies nearest to that of HSE06's largest. DD-PBE0 has nearly HSE06's share of exact exchange in this host, so their agreement is little test.", "DD-PBE0": {"overlap_of_the_atoms'_spins": 0.99, "shells_with_the_same_sign_of_a": "7 of 7", "same_strongest_shell": false, "mean_change_in_the_largest_principal_value_percent": 2}, "r²SCAN": {"overlap_of_the_atoms'_spins": 0.98, "shells_with_the_same_sign_of_a": "7 of 7", "same_strongest_shell": true, "mean_change_in_the_largest_principal_value_percent": 10}, "PBEsol": {"overlap_of_the_atoms'_spins": 0.94, "shells_with_the_same_sign_of_a": "7 of 7", "same_strongest_shell": false, "mean_change_in_the_largest_principal_value_percent": 16}}, "host_crystal": {"space_group": "P2_1/c", "primitive_cell_Å": ["5.1136 0.0000 -0.0068", "0.0000 5.1816 0.0000", "-0.8647 0.0000 5.2237"], "supercell_matrix": [[-1, 2, -1], [1, 2, 1], [2, -1, -1]], "nearest_image_Å": 12.4}, "run_times": ["a rough start in PBEsol or PBEsol+U, an HSE06 relaxation, and the couplings in HSE06 and then in the three other methods, in VASP (144 atoms): 11,197 s on 16 vCPUs (AMD EPYC)."]}